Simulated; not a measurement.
{"formula": "Tl2UBr2Cl4", "space_group": "C2/m", "property": "refractive index and optical absorption", "method": {"name": "r²SCAN+U by independent particles, moved to HSE06's gap, without excitons, local fields, phonons or spin–orbit coupling", "program": "dft", "known_error": "We have no test on magnets, and in our tests on 54 other crystals with direct gaps over 1.2 eV, it missed the refractive index measured below the gap by 3% on average."}, "notes": ["In a magnet one shift for all transitions is crude, and those within an ion's own shell, which colour many such crystals, are missing. With Tl and uranium, spin–orbit coupling could lower the edge by anything from almost nothing to about 1.2 eV, and no value from this spectrum is corrected for that. If p, d or f levels of Tl and uranium form a band edge, spin–orbit coupling mixes them, which can brighten a weak or forbidden transition, though not one that parity forbids, and can shrink the spread between polarisations. r²SCAN+U misplaces the f levels of uranium, so the transitions from or to them are unreliable.", "Spin–orbit coupling, which is left out, splits a partly filled f shell, and may change the gap and this spectrum markedly.", "The onsets share the error of HSE06's gap. We have no test on such magnets, and in our tests on four magnetic dioxides of actinides HSE06 missed the measured gap by 0.3 eV on average.", "Coordinates of k are in the reciprocal axes of the conventional cell.", "The remaining notes are on the crystal's structure and ground state.", "The ground state's moments on uranium are the spins alone, without the orbital moments that spin–orbit coupling brings. The real moments on uranium, and their order, may be quite different, or they may vanish.", "In our tests on UO₂, CeO₂ and CeF₃, the gap in r²SCAN+U was about 1 to 3 eV too narrow (against the measured gaps in Chen and Kaltsoyannis, J. Phys. Chem. C 126, 11426, 2022; Lukens et al., Chemical Science, 2023; and Itoh et al., Journal of Luminescence, 2009).", "With spin–orbit coupling a gap in r²SCAN+U is usually too narrow, so it needn't be nearer the real one than the gap without.", "r²SCAN+U can choose the wrong magnetic order, or give one to a crystal that really has none."], "caution": "Some of these results are doubtful; see the notes after them.", "structure": {"cell": {"a": 13.371, "b": 7.236, "c": 7.534, "beta": 124.89}, "sites": [["Tl", "4i", 0.2413, 0, 0.769], ["U", "2a", 0, 0, 0], ["Br", "4i", 0.2507, 0, 0.3383], ["Cl", "8j", 0.0455, 0.251, 0.8054]], "relaxed_in": "r²SCAN+U (U = 1 eV on uranium)", "starting_structure": "a calculated one from the Alexandria database"}, "values": {"refractive_index_at_long_wavelengths": 1.87, "electronic_permittivity": 3.5, "refractive_index_at_589_nm": 1.91, "refractive_index_at_589_nm_by_polarisation": {"at 48° from a": 1.9, "along b": 1.91, "at 13° from c": 1.93}, "birefringence_at_long_wavelengths": 0.026, "birefringence_at_589_nm": 0.028, "abbe_number": 29, "onset_of_direct_absorption_at_1_per_μm_eV": 4.17, "onset_above_band_gap_eV": 1.05, "onset_of_direct_absorption_at_10_per_μm_eV": 5.35, "direct_absorption_at_589_nm_per_μm": 0, "efficiency_of_an_ideal_solar_cell_0.5_μm_thick_by_direct_absorption_percent": 0.4}, "ground_state": {"method": "r²SCAN+U", "program": "dft", "energy_above_hull_meV_per_atom": 8, "magnetic_order": "ferromagnetic", "kind_of_order_is_decided_in_this_method": false}, "notes_on_the_results": {"notes": ["Every transition is moved up by 1.45 eV, which makes the least direct gap 3.18 eV, as in HSE06. The band gap in HSE06 is 3.12 eV, and without phonons nothing is absorbed between the two.", "The transition across r²SCAN+U's least direct gap, at a point near k = (0, 0.32, 0), is forbidden or nearly so: its Kane energy 2|p|²/m is under 0.01 eV. No transition at that point up to 3.0 eV higher has a mean Kane energy of 1 eV.", "Direct absorption that is under 1 per μm, but can still matter in a thick piece, begins at the least direct gap of 3.18 eV.", "Some polarisation reaches 1 per μm at 3.70 eV, but from 3.83 to 4.14 eV none does, and only at 4.63 eV do they all. The first polarisation lies at 9° from a and the last along b, 90° apart. In between, the strongest absorption falls back to 0.00 per μm, at 3.98 eV.", "Up to 10 eV, the mean ε₂, smoothed by 0.1 eV, has peaks of 1.7 at 5.7 eV and 7.1 at 7.9 eV.", "Sunlight (AM1.5G) offers 1.3 mA/cm² above the band gap of 3.12 eV, of which a film 500 nm thick on a mirror, with no reflection at its front, absorbs 0.2 by direct transitions. With only the radiative loss of a perfect absorber with that gap, a film's efficiency would be 0.4%.", "A weaker band lies below the main absorption, and the onset at 1 per μm may be either's.", "The remaining notes are on the crystal's structure and ground state.", "The crystal's relaxation moved far from the starting structure.", "The magnetic order is undecided, since the lowest states are too close to rank with confidence. The spins lie 7.2 Å or more apart and hardly couple, so they would be paramagnetic at all but the lowest temperatures.", "The gap depends on the order: in r²SCAN+U and on the same k-points, another state, with opposed spins and no net moment, has a gap that is 0.07 eV wider."]}, "run_times": {"this_property": ["HSE06 single point with band energies, 2 runs (9 atoms, 3×3×3 k-mesh, bands at 8 k-points, spin-polarised): 7.4 to 11 min each on 16 vCPUs (Intel Xeon).", "PBEsol+U single point, 2 runs (9 atoms, 2×2×2 k-mesh, spin-polarised): 9 to 17 s each on 4 vCPUs (Intel Xeon).", "PBEsol+U search for the lowest filling of the orbitals (9 atoms, 2×2×2 k-mesh, spin-polarised, light settings): 24 s on 4 vCPUs (Intel Xeon).", "r²SCAN+U single point with independent-particle optics, 2 runs (9 atoms, 128 k-points, spin-polarised): 50 s (1 k-point for the optics, 31 empty bands) and 5.1 min (64 empty bands, k·p interpolation between the k-points) on 16 vCPUs (Intel Xeon).", "Together these used 6.7 vCPU-hours."]}}